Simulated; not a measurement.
{"step": "SiH3CH3* → SiH2CH3* + H*", "covered_by": "iPr-dad*, 1 in the cell, or 0.7 a nm²", "abbreviations": {"iPr-dad": "1,4-diisopropyl-1,4-diazabutadiene, C8H16N2"}, "face": "CoSi₂(111)", "about": "Part of a network of reactions for the thermal atomic layer deposition of CoSi2 on itself. The slab was cut from the crystal at rev-vdW-DF2's lattice (a = 5.349 Å), and is 10.7 Å thick, with its lowest 50% of atoms held and Si outermost. In rev-vdW-DF2 it had the lowest surface energy of 18 endings of 9 low-index faces that aren't polar, each in its smallest cell, at chemical potentials midway between those of the film's equilibria with its two neighbouring solids. In rev-vdW-DF2's tests of this slab with Cl, CO and an adatom, a finer k-mesh than the energies' moved an energy of adsorption by up to 0.02 eV (1.6%), a wider cell (where the site was the same) by 0.01 eV (1.2%), and more held layers by 0.09 eV (7.5%), where the percentages are of those energies' mean size.", "method": "Plane-wave PAW DFT in our DFT code. rev-vdW-DF2 made the structures and vibrations, from starts that learned potentials proposed, and r²SCAN+rVV10, optB88-vdW and RPBE are single points on those structures. optB88-vdW is close kin to rev-vdW-DF2, so their agreement shows little. RPBE has no dispersion, so it binds large fragments too weakly, to the slab and to each other. A star marks what is adsorbed. Energies are electronic, with no zero-point energy unless they say so. PET-MAD ran with D3 dispersion. The slab is Co48Si96, with its lowest 72 atoms held, in a cell of 1.49 nm² by 30 Å, with a dipole correction. Its k-mesh is 2×2 shifted for structures and 3×3 shifted for energies, which are extrapolated from a Gaussian smearing of 0.2 eV. Each energy had a search for lower electronic states. rev-vdW-DF2's also tested for a magnet, and the other methods have spin only where it found one. In a bond or a structure the slab's atoms are marked (s) and the layer's (l), and z is from the slab's highest atom under the layer alone. Atoms count as bonded within 1.22 times the sum of their covalent radii plus 0.1 Å, and hollows of different stacking aren't told apart. Wavenumbers are with the slab held still, so by the reduced mass the stretch of a bond to one of its atoms is too low, by up to about half where that atom is much the lighter. The layer is held still too, so the stretch of a heavy atom's bond to one of its light atoms can be several times too low. The layer's copies are spectators, and whatever the equation names is added to them. Every structure has that same count, which stay whole on the slab but are arranged anew, and its energy is taken against the layer alone, as its own search arranged it, which needn't be the lowest way. What is added can squeeze the spectators into the rest of a small cell, which can cost more than on a wide face at this coverage. Only a metal atom that is added, bare or in a complex, may bond to spectators, and not if one of its ligands is their like. Any other bond to one counts as another species, and so as another step. Whether such a layer would form, or last at a process's temperature, isn't tested here. Each reactant and product is at its lowest found, in a cell of its own with the whole layer. But SiH3CH3* was sought by landing the free molecule, so a lower form may lie behind a barrier. A path may pass through such a form, and the values still count from the given one.", "the_layer_alone_in_rev-vdW-DF2": {"copies_by_their_bonds": {"N to 1 Co and 1 Si (×2)": 1}}, "search": "The learned potential PET-MAD began 18 scans and 40 guesses with the bonds half made, tried tops in 128 further arrangements of the spectators, and refined the lowest. DFT tried 3 of its lowest paths, and a lower one may exist. Moves between sites, of the spectators too, are taken to be faster than the step.", "known_errors": ["Against 15 barriers of small molecules on Ru, Rh, Ir and NiAl, derived from measurements (three are those of functionals that match molecular beams, one of them RPBE), the mean absolute error was 0.41 eV (46% of the mean size) in rev-vdW-DF2, 0.50 (55%) in r²SCAN+rVV10, 0.35 (39%) in optB88-vdW and 0.16 (18%) in RPBE. On average rev-vdW-DF2 put the 7 from the gas 0.56 eV (77%) too low, the 5 splittings on the surface 0.29 eV (31%) too low and the 3 recombinations 0.28 eV (22%) too high. In rev-vdW-DF2, 29 differences between them of over 0.2 eV (0.87 on average) were 58% off, and 86% had the right sign. So rev-vdW-DF2 missed our pass mark (0.2 eV and 25%, with differences under 50% off and 85% right in sign). RPBE met it. Trends between faces are barely tested. No measured case had a halogen, a precursor or a large ligand, or was on Mo or a silicide.", "That check is of clean faces. Among spectators only two values were checked, water's binding among O on Ru and CO's barrier to burning among O on Rh (with 0.44 of a layer, against the measured 0.5), and the mean absolute error was 0.18 eV (20% of the mean size) in rev-vdW-DF2, 0.33 (37%) in r²SCAN+rVV10, 0.18 (21%) in optB88-vdW and 0.27 (30%) in RPBE. These are too few for a pass.", "A lower arrangement may exist. A fragment that is no step's reactant has seldom had such a start.", "Of 161 random states and tops on covered faces, a search twice as long from another seed found one lower by over 0.1 eV for 29 (18%), by 1.12 eV at most, and only a higher one for 25. It found one for 1 of the 2 that had none.", "In 14 random cases with no spin in the narrower cells, VASP's r²SCAN+rVV10 gave the saddles' heights over their two ends within 0.008 eV of this program's on average (1.0% of their mean size), and 0.04 eV at worst."], "outcome": "The top is a saddle that was converged on DFT's forces, with a negative curvature along its mode. DFT relaxations from its two sides gave the structures before and after it. Those could stop at 0.05 eV/Å, so either may be a shelf and no true minimum. It's the highest point of a path of several stages, not all of which DFT followed. The Si–H distance is already 1.94 Å in the minimum before this saddle, which is past what counts as a bond. ", "top_above_the_reactants_eV": {"covered": {"r²SCAN+rVV10": -0.2, "optB88-vdW": 0.24, "RPBE": 0.3}, "clean": {"r²SCAN+rVV10": 0.24, "optB88-vdW": 0.5, "RPBE": 0.54}}, "top_above_the_free_molecule_eV": {"covered": {"r²SCAN+rVV10": -0.57, "optB88-vdW": -0.23, "signs": "differ, but only by RPBE's"}, "clean": {"r²SCAN+rVV10": -0.04, "optB88-vdW": 0.16, "RPBE": 0.68}}, "top_above_the_products_eV": {"covered": {"r²SCAN+rVV10": 1.04, "RPBE": 0.94}, "clean": {"r²SCAN+rVV10": 1.47, "optB88-vdW": 1.29, "RPBE": 1.26}}, "reaction_energy_eV": {"covered": {"rev-vdW-DF2": -0.92, "r²SCAN+rVV10": -1.24, "optB88-vdW": -0.72, "RPBE": -0.64, "range": "0.60 eV, 68% of their mean size (0.52 eV without RPBE)", "signs": "agree"}, "clean": {"rev-vdW-DF2": -0.95, "r²SCAN+rVV10": -1.23, "optB88-vdW": -0.78, "RPBE": -0.72}}, "rise_of_the_top_from_the_clean_face_eV": {"r²SCAN+rVV10": -0.53, "optB88-vdW": -0.38, "RPBE": -0.22, "signs": "agree"}, "rates": {"about": "By transition-state theory, at kT/h over the highest in free energy of the top and the two sides, with no tunnelling, diffusion or count of equivalent paths. Where two fragments meet, a constant is per site, and is to be multiplied by both coverages. The adsorbate's atoms vibrate harmonically on a rigid slab, with imaginary modes and those under 50 cm⁻¹ raised to that, which understates the entropy of what is loosely bound. They leave out the layer's own vibrations and the entropy of its arrangements.", "°C": [200, 300, 400], "forward": {"rev-vdW-DF2_zero_point_change_to_the_top_eV": -0.04, "rev-vdW-DF2_prefactor_over_the_top_at_300_°C_per_s": "1.8e+11", "log10_rate_constant_per_s": {"rev-vdW-DF2": [11.2, 11.2, 11.2], "r²SCAN+rVV10": [13.0, 13.1, 13.1], "optB88-vdW": [9.1, 9.5, 9.8], "RPBE": [8.5, 9.0, 9.3], "range": [4.5, 4.1, 3.8], "range_without_RPBE": [3.9, 3.6, 3.3]}}, "backward": {"rev-vdW-DF2_zero_point_change_to_the_top_eV": 0.0, "rev-vdW-DF2_prefactor_over_the_top_at_300_°C_per_s": "7.6e+12", "log10_rate_constant_per_s": {"rev-vdW-DF2": [2.7, 4.5, 5.8], "r²SCAN+rVV10": [1.0, 3.5, 5.1], "optB88-vdW": [2.6, 4.5, 5.7], "RPBE": [2.9, 4.7, 5.9], "range": [1.9, 1.2, 0.8], "range_without_RPBE": [1.7, 1.0, 0.7]}}, "from_the_gas": {"about": "Of an ideal gas that is trapped at every collision, and then either leaves or takes this step, on 15 sites a nm². It assumes a free way to where the path begins, which may be a ready hole in the layer, so the real chance may be orders of magnitude lower.", "collisions_per_site_and_s_at_10_Pa": [12000.0, 11000.0, 10000.0], "log10_chance_per_collision_if_the_way_in_is_free": {"rev-vdW-DF2": [-0.4, -0.7, -1.0], "r²SCAN+rVV10": [0.0, 0.0, -0.1], "optB88-vdW": [-1.2, -1.5, -1.7], "RPBE": [-8.4, -7.5, -6.8], "range": [8.4, 7.5, 6.7], "range_without_RPBE": [1.2, 1.5, 1.6]}}}, "in_rev-vdW-DF2": {"apart": {"SiH3CH3*": "it lies clear of the slab", "SiH2CH3*": "Si to 1 Co and 1 Si", "H*": "H to 1 Co and 1 Si"}, "along_the_path": {"before": {"eV_against_the_top_on_the_structures_mesh": -0.08, "parting_Si5–H6_Å": 1.94, "bonded": "Si to 1 Co; H to 1 Co and 1 Si"}, "top": {"eV_against_the_top_on_the_structures_mesh": 0.0, "parting_Si5–H6_Å": 1.95, "bonded": "Si to 1 Co and 1 Si; H to 1 Co"}, "after": {"eV_against_the_top_on_the_structures_mesh": -0.27, "parting_Si5–H6_Å": 2.04, "bonded": "Si to 1 Co and 2 Si; H to 1 Co and 1 Si"}}, "at_the_top": {"bonds_to_the_slab_Å": {"Si5–Co(s)": [2.44], "Si5–Si(s)": [2.74], "H6–Co(s)": [1.5]}, "own_bonds_Å": {"C1–H2": 1.1, "C1–H3": 1.1, "C1–H4": 1.1, "C1–Si5": 1.89, "Si5–H7": 1.5, "Si5–H8": 1.51}, "bader_charge_e": -0.06, "bader_charges_e": {"C1": -0.7, "H2": 0.02, "H3": 0.01, "H4": 0.01, "Si5": 2.13, "H6": -0.23, "H7": -0.65, "H8": -0.65}, "work_function_eV": {"the_layer_alone": 4.18, "with_it": 4.11}, "wavenumbers_cm-1": "254i 57 104 118 153 191 231 430 554 640 682 743 843 907 919 1222 1391 1401 1911 2020 2086 2934 3011 3032", "to_the_nearest_spectators_Å": ["C1–H(l) 3.00"], "structure_Å": "C1 0.00 0.00 2.89; H2 0.64 0.83 2.57; H3 -0.17 0.09 3.97; H4 0.52 -0.94 2.67; Si5 -1.68 0.10 2.04; H6 -2.55 1.32 0.78; H7 -2.52 -1.11 2.36; H8 -2.37 1.21 2.79; Co(s) -1.88 0.59 -0.34; Si(s) -0.74 -1.40 -0.06; H(l) 2.88 -0.04 3.73"}}, "notes": ["Some of the clean face's values are from a cell of another width.", "Where a top lies below the reactants or the products, the barrier is only the rise to the higher of those.", "In RPBE the reactant lies above the free molecule at this structure, so barriers and rates from that state mean little there."], "doubts": ["The barrier to getting through the layer from the gas has no estimate here, and may be what limits this step."], "run_times": ["a search for a fragment's layers with the learned potential PET-MAD (274 atoms): 5,647 s on 16 vCPUs (AMD EPYC).", "anneals by molecular dynamics, and relaxations with a learned potential, and not DFT (170 atoms): 119 s on one shared H100.", "relaxations with a learned potential, and not DFT (170 atoms): 2 s on one shared H100.", "rev-vdW-DF2 relaxation of a slab in our DFT code, 5 runs (170 atoms): 358 to 687 s each on 16 vCPUs (AMD EPYC).", "rev-vdW-DF2 single point on a slab in our DFT code, with a search for lower electronic states, 4 runs (170 to 178 atoms): 105 to 1,217 s each on 16 vCPUs (AMD EPYC, Intel Xeon).", "a search for a fragment's poses with the learned potential PET-MAD (152 atoms): 346 s on 16 vCPUs (Intel Xeon).", "a search for a step's saddles with the learned potential PET-MAD, 2 runs (152 to 178 atoms): 3,395 to 5,517 s each on 16 vCPUs (AMD EPYC, Intel Xeon).", "a search for a fragment's poses among spectators with the learned potential PET-MAD (178 atoms): 758 s on 16 vCPUs (Intel Xeon).", "rev-vdW-DF2 search for a saddle and its ends in our DFT code, with the learned potential PET-MAD choosing the steps, 3 runs (178 atoms): 446 to 2,140 s each on 16 vCPUs (AMD EPYC, Intel Xeon).", "r²SCAN+rVV10 single point on a slab in our DFT code, with a search for lower electronic states, 2 runs (170 to 178 atoms): 313 to 540 s each on 16 vCPUs (AMD EPYC, Intel Xeon).", "optB88-vdW single point on a slab in our DFT code, with a search for lower electronic states, 2 runs (170 to 178 atoms): 106 to 367 s each on 16 vCPUs (AMD EPYC, Intel Xeon).", "RPBE single point on a slab in our DFT code, with a search for lower electronic states, 2 runs (170 to 178 atoms): 94 to 148 s each on 16 vCPUs (AMD EPYC).", "rev-vdW-DF2 force constants of an adsorbate by finite differences in our DFT code, 2 runs (178 atoms): 602 to 785 s each on 16 vCPUs (AMD EPYC)."]}